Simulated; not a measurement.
{"formula": "Cs2TeBr6", "space_group": "Fm-3m", "property": "formation and cohesive energy", "units": {"formation energy": "eV per atom", "cohesive energy": "eV per atom"}, "notes": ["The measured volume is a single paper's, mostly at room temperature, and other papers' can differ from it by 1 or 2%.", "These energies are for 0 K, without zero-point motion, and without spin–orbit coupling unless their method names it.", "The starting structure is a measured one from the Crystallography Open Database, with 9 atoms in the primitive cell.", "A method without structure_from relaxed the crystal itself. Its time sums all of its runs on this crystal, with any search of magnetic orders. A method with structure_from starts from that ground state, whose runs its time leaves out, and so does one with relaxed_again_from, which then relaxes the crystal by its own method. Runs on elements and free atoms, which many crystals share, are mostly left out too. Machines differ, so like runs' times can differ severalfold. K-points are counted before symmetry."], "calculated": {"the local density approximation": [{"method": "LDA", "program": "our DFT code", "notes": ["Its PAW files were made for PBE, and in tests two programs' LDA formation energies typically differed by 0.01 eV per atom, and by 0.02 in oxides."], "values": {"formation energy": -1.113}, "volume_above_measured_percent": -8.2, "vCPU_hours": 0.053, "longest_run": "Our DFT code, LDA relaxation (9 atoms, 3×3×3 k-mesh, 8 steps): 15 s on 4 vCPUs (Intel Xeon)"}], "GGAs": [{"method": "AM05", "program": "VASP 6.6.1", "values": {"formation energy": -1.088}, "volume_above_measured_percent": 10.4}, {"method": "BLYP", "program": "our DFT code", "values": {"formation energy": -1.112}, "volume_above_measured_percent": 26.3, "vCPU_hours": 0.12, "longest_run": "Our DFT code, BLYP relaxation (9 atoms, 3×3×3 k-mesh, 9 steps): 40 s on 4 vCPUs (Intel Xeon)"}, {"method": "PBE", "program": "VASP 6.6.1", "values": {"formation energy": -1.111}, "volume_above_measured_percent": 13.0}, {"method": "PBE", "program": "our DFT code", "values": {"formation energy": -1.11}, "volume_above_measured_percent": 13.2, "vCPU_hours": 0.086, "longest_run": "Our DFT code, PBE relaxation (9 atoms, 3×3×3 k-mesh, 6 steps): 36 s on 4 vCPUs (Intel Xeon)"}, {"method": "PBEsol", "program": "our DFT code", "values": {"formation energy": -1.104}, "volume_above_measured_percent": 0.2, "vCPU_hours": 0.056, "longest_run": "Our DFT code, PBEsol relaxation (9 atoms, 3×3×3 k-mesh, 5 steps): 19 s on 4 vCPUs (Intel Xeon)"}, {"method": "PBEsol", "program": "VASP 6.6.1", "values": {"formation energy": -1.106}, "volume_above_measured_percent": -0.1}, {"method": "revPBE", "program": "our DFT code", "values": {"formation energy": -1.099}, "volume_above_measured_percent": 30.3, "vCPU_hours": 0.09, "longest_run": "Our DFT code, revPBE relaxation (9 atoms, 5×5×5 k-mesh, 2 steps): 19 s on 4 vCPUs (Intel Xeon)"}, {"method": "RPBE", "program": "our DFT code", "values": {"formation energy": -1.098}, "volume_above_measured_percent": 32.6, "vCPU_hours": 0.092, "longest_run": "Our DFT code, RPBE relaxation (9 atoms, 5×5×5 k-mesh, 2 steps): 20 s on 4 vCPUs (Intel Xeon)"}], "GGAs with dispersion forces": [{"method": "BEEF-vdW", "program": "VASP 6.6.1", "values": {"formation energy": -1.161}, "volume_above_measured_percent": 16.9}, {"method": "optB86b-vdW", "program": "VASP 6.6.1", "values": {"formation energy": -1.152}, "volume_above_measured_percent": 0.2}, {"method": "optB88-vdW", "program": "VASP 6.6.1", "values": {"formation energy": -1.168}, "volume_above_measured_percent": 1.4}, {"method": "PBE+D3", "program": "our DFT code", "values": {"formation energy": -1.132}, "volume_above_measured_percent": 2.8, "vCPU_hours": 0.063, "longest_run": "Our DFT code, PBE+D3 relaxation (9 atoms, 3×3×3 k-mesh, 5 steps): 15 s on 4 vCPUs (Intel Xeon)"}, {"method": "rev-vdW-DF2", "program": "VASP 6.6.1", "values": {"formation energy": -1.139}, "volume_above_measured_percent": 0.8}, {"method": "revPBE+D3", "program": "our DFT code", "values": {"formation energy": -1.135}, "volume_above_measured_percent": 5.4, "vCPU_hours": 0.077, "longest_run": "Our DFT code, revPBE+D3 relaxation (9 atoms, 3×3×3 k-mesh, 6 steps): 23 s on 4 vCPUs (Intel Xeon)"}, {"method": "rVV10", "program": "VASP 6.6.1", "values": {"formation energy": -1.124}, "volume_above_measured_percent": 1.1}, {"method": "vdW-DF-cx", "program": "VASP 6.6.1", "values": {"formation energy": -1.145}, "volume_above_measured_percent": 0.0}, {"method": "vdW-DF2", "program": "VASP 6.6.1", "values": {"formation energy": -1.157}, "volume_above_measured_percent": 11.0}, {"method": "vdW-DF3-opt2", "program": "VASP 6.6.1", "values": {"formation energy": -1.137}, "volume_above_measured_percent": -1.1}], "meta-GGAs": [{"method": "LAK", "program": "VASP 6.6.1", "values": {"formation energy": -1.224}, "volume_above_measured_percent": 4.2}, {"method": "MS2", "program": "VASP 6.6.1", "values": {"formation energy": -1.162}, "volume_above_measured_percent": 6.2}, {"method": "revTPSS", "program": "VASP 6.6.1", "notes": ["In our tests this functional took one or more elements, which it isn't run on, to energies that seem too low by over 0.1 eV per atom. A compound could do the same."], "values": {"formation energy": -1.154}, "volume_above_measured_percent": 8.7}, {"method": "r²SCAN", "program": "our DFT code", "values": {"formation energy": -1.245, "cohesive energy": 2.54}, "volume_above_measured_percent": 5.6, "vCPU_hours": 0.098, "longest_run": "Our DFT code, r²SCAN relaxation (9 atoms, 3×3×3 k-mesh, 4 steps): 27 s on 4 vCPUs (Intel Xeon)"}, {"method": "r²SCAN", "program": "VASP 6.6.1", "values": {"formation energy": -1.248, "cohesive energy": 2.53}, "volume_above_measured_percent": 5.3}, {"method": "r²SCAN", "program": "ABINIT 10.8.3", "values": {"formation energy": -1.24}, "volume_above_measured_percent": 5.8}, {"method": "r²SCAN+D3", "program": "our DFT code", "values": {"formation energy": -1.252}, "volume_above_measured_percent": 1.5, "vCPU_hours": 0.1, "longest_run": "Our DFT code, r²SCAN+D3 relaxation (9 atoms, 3×3×3 k-mesh, 5 steps): 37 s on 4 vCPUs (Intel Xeon)"}, {"method": "r²SCAN+D4", "program": "our DFT code", "values": {"formation energy": -1.239}, "volume_above_measured_percent": 2.8, "vCPU_hours": 0.097, "longest_run": "Our DFT code, r²SCAN+D4 relaxation (9 atoms, 3×3×3 k-mesh, 5 steps): 27 s on 4 vCPUs (Intel Xeon)"}, {"method": "r²SCAN+rVV10", "program": "our DFT code", "values": {"formation energy": -1.253, "cohesive energy": 2.69}, "volume_above_measured_percent": -0.2, "vCPU_hours": 0.21, "longest_run": "Our DFT code, r²SCAN+rVV10 single point (9 atoms, 3×3×3 k-mesh, spin-polarised): 57 s on 4 vCPUs (Intel Xeon)"}, {"method": "r²SCAN-L", "program": "VASP 6.6.1", "notes": ["In our tests this functional took one or more elements, which it isn't run on, to energies that seem too low by over 0.1 eV per atom. A compound could do the same."], "values": {"formation energy": -1.194}, "volume_above_measured_percent": 4.0}, {"method": "SCAN", "program": "VASP 6.6.1", "values": {"formation energy": -1.25}, "volume_above_measured_percent": 3.5}, {"method": "r²SCAN+rVV10, corrected for spin–orbit coupling", "program": "our DFT code", "structure_from": "r²SCAN+rVV10", "spin_orbit_shift_from": {"formation energy": "r²SCAN+rVV10+SOC in our DFT code"}, "values": {"formation energy": -1.246}, "vCPU_hours": 0.053, "longest_run": "Our DFT code, r²SCAN+rVV10+SOC single point with band energies (9 atoms, 3×3×3 k-mesh, bands at 9 k-points): 12 s on 16 vCPUs (AMD EPYC)"}, {"method": "r²SCAN, corrected for spin–orbit coupling", "program": "our DFT code", "structure_from": "r²SCAN", "spin_orbit_shift_from": {"formation energy": "r²SCAN+SOC in our DFT code"}, "values": {"formation energy": -1.238}, "vCPU_hours": 0.25, "longest_run": "Our DFT code, r²SCAN+SOC single point with band energies (9 atoms, 16 k-points, with a search for the band edges over many further k-points): 47 s on 16 vCPUs (Intel Xeon)"}], "hybrid functionals": [{"method": "B3LYP", "program": "our DFT code", "values": {"formation energy": -1.169}, "volume_above_measured_percent": 19.5, "vCPU_hours": 1.1, "longest_run": "Our DFT code, B3LYP relaxation (9 atoms, 16 k-points, 8 steps): 3.5 min on 16 vCPUs (AMD EPYC)"}, {"method": "HSE06", "program": "our DFT code", "values": {"formation energy": -1.167}, "volume_above_measured_percent": 9.9, "vCPU_hours": 0.87, "longest_run": "Our DFT code, HSE06 single point with band energies (9 atoms, 3×3×3 k-mesh, bands at 2 k-points): 79 s on 16 vCPUs (Intel Xeon)"}, {"method": "HSE06", "program": "VASP 6.6.1", "values": {"formation energy": -1.178}, "volume_above_measured_percent": 12.3}, {"method": "HSE06+D3", "program": "our DFT code", "values": {"formation energy": -1.217}, "volume_above_measured_percent": -2.2, "vCPU_hours": 0.73, "longest_run": "Our DFT code, HSE06+D3 relaxation (9 atoms, 16 k-points, 4 steps): 95 s on 16 vCPUs (Intel Xeon)"}, {"method": "HSEsol", "program": "our DFT code", "values": {"formation energy": -1.178}, "volume_above_measured_percent": 0.6, "vCPU_hours": 0.57, "longest_run": "Our DFT code, HSEsol relaxation (9 atoms, 16 k-points, 5 steps): 82 s on 16 vCPUs (AMD EPYC)"}, {"method": "PBE0", "program": "our DFT code", "values": {"formation energy": -1.173}, "volume_above_measured_percent": 9.7, "vCPU_hours": 0.39, "longest_run": "Our DFT code, PBE0 relaxation (9 atoms, 16 k-points, 5 steps): 41 s on 16 vCPUs (AMD EPYC)"}, {"method": "r²SCAN0", "program": "our DFT code", "values": {"formation energy": -1.253}, "volume_above_measured_percent": 4.5, "vCPU_hours": 1.0, "longest_run": "Our DFT code, r²SCAN0 relaxation (9 atoms, 16 k-points, 5 steps): 2.7 min on 16 vCPUs (AMD EPYC)"}, {"method": "r²SCANh", "program": "our DFT code", "values": {"formation energy": -1.252}, "volume_above_measured_percent": 5.2, "vCPU_hours": 0.65, "longest_run": "Our DFT code, r²SCANh relaxation (9 atoms, 16 k-points, 4 steps): 88 s on 16 vCPUs (AMD EPYC)"}, {"method": "HSE06, corrected for spin–orbit coupling", "program": "our DFT code", "structure_from": "HSE06", "spin_orbit_shift_from": {"formation energy": "r²SCAN+SOC in our DFT code"}, "values": {"formation energy": -1.16}, "vCPU_hours": 0.89, "longest_run": "Our DFT code, HSE06+SOC single point with band energies (9 atoms, 16 k-points, bands at 2 k-points): 2.6 min on 16 vCPUs (Intel Xeon)"}]}, "without_a_value": [{"methods": ["OFR2 in VASP"], "why": "Our set-up doesn't run it."}]}